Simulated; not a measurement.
{"formula": "Cs6Ho21S34Cl", "space_group": "C2/m", "property": "band gap", "method": {"name": "HSE06, without phonons or spin–orbit coupling", "program": "our DFT code", "known_error": "In our tests on six semiconductors with 4f electrons in the core, HSE06's gap was narrower than the measured one, mostly an edge of absorption, by 0.35 eV on average and by up to 0.6."}, "notes": ["Real 4f levels can lie within the gap, and absorb light below it.", "Coordinates of k are in the reciprocal axes of the conventional cell.", "The remaining notes are on the crystal's structure and ground state.", "Ho is calculated as trivalent, with its 4f electrons held in the core, so their moment and levels are left out. Its PAW file is pslibrary's, regenerated with an added f projector that was set by agreement with VASP."], "values": {"band_gap_eV": 2.76, "gap_type": "direct", "valence_top_at": "zone-boundary point k = (0, 1, 0)", "conduction_bottom_at": "zone-boundary point k = (0, 1, 0)", "least_direct_gap_eV": 2.76}, "structure": {"cell": {"a": 17.046, "b": 19.401, "c": 12.917, "beta": 128.68}, "sites": [["Cs", "4i", 0.269, 0, 0.4162], ["Cs", "8j", 0.0719, 0.3773, 0.7294], ["Ho", "2a", 0, 0, 0], ["Ho", "4g", 0, 0.1987, 0], ["Ho", "4g", 0, 0.4004, 0], ["Ho", "4h", 0, 0.1002, 0.5], ["Ho", "4i", 0.2569, 0, 0.7429], ["Ho", "8j", 0.1279, 0.2006, 0.3766], ["Ho", "8j", 0.1368, 0.1019, 0.8933], ["Ho", "8j", 0.2456, 0.2088, 0.7511], ["S", "4i", 0.0736, 0, 0.6922], ["S", "4i", 0.1842, 0, 0.061], ["S", "4i", 0.4417, 0, 0.8194], ["S", "8j", 0.0512, 0.1004, 0.1817], ["S", "8j", 0.0607, 0.1938, 0.6889], ["S", "8j", 0.0699, 0.2972, 0.1862], ["S", "8j", 0.183, 0.1041, 0.5632], ["S", "8j", 0.1841, 0.8015, 0.0631], ["S", "8j", 0.1886, 0.2987, 0.5579], ["S", "8j", 0.1894, 0.3999, 0.0763], ["Cl", "2d", 0, 0.5, 0.5]], "relaxed_in": "r²SCAN+rVV10", "starting_structure": "a measured one from the Crystallography Open Database"}, "ground_state": {"method": "r²SCAN+rVV10", "program": "our DFT code", "energy_above_hull_meV_per_atom": 0, "band_gap_eV": 2.2, "magnetic_order_without_4f_moments": "none"}, "notes_on_the_results": {"notes": ["The valence bands are as high at the zone-boundary point k = (0, 0, 0.5), to within 0.01 eV.", "The conduction bands are as low at the zone-boundary point k = (0.5, 0.5, −0.5), to within 0.01 eV."]}, "run_times": {"this_property": ["Our DFT code, HSE06 single point with band energies (62 atoms, 4 k-points, bands at 6 k-points): 30 min on 32 vCPUs (AMD EPYC)."]}}